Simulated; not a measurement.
{"title": "The residual resistivity of CoSi2 (fluorite) with Co on sites of Si, 12.1 for each 100 of all its sites, which is 18% of its Si sites", "composition, at.%": {"Co": 45.4, "Si": 54.6}, "the perfect crystal": "CoSi2 (fluorite), Fm-3m (225)", "series": ["The residual resistivity of CoSi2 (fluorite) with Co on sites of Si", "The residual resistivity of CoSi2 (fluorite) with defects, about 12 for each 100 of all the crystal's sites", "The residual resistivity of silicides with the other element on sites of Si, about 12 for each 100 of all the crystal's sites"], "method": "The Kubo–Greenwood formula, summed by our own script on the levels and velocities of plane-wave PAW DFT in VASP 6.6.1, in PBEsol, r²SCAN and LDA, all on structures that PBEsol relaxed at 400 eV on 2×2×2 k-points. Each method has one self-consistent run on each cell, on 8 other inequivalent k-points, at 400 eV, with a Gaussian smearing of 0.1 eV and the PBE PAW datasets Si and Co. The moments are collinear and began parallel, but were free to turn over, and no other magnetic order was tried. Each spin's resistivity is fitted alone, and the two are combined in parallel, as if no spin flipped. PBEsol comes first, since r²SCAN tends to overestimate metals' moments. Since weak moments are easily lost, each run's charge first settled without spin, and moments of 0.8 μB on each Co then had 20 steps of plain mixing, before Pulay's. The last relaxations began in the same way. The perfect crystal was run without spin. A periodic cell conducts perfectly by itself, so each one's conductivity, as a mean over directions, was summed with an added scattering rate η of 0.1 to 0.5 eV (a Lorentzian's half width), and fitted to 1/(ρ + aη) + cη. The result is the cells' mean ρ, and the extrapolation is our own. The atoms are at rest, so it leaves out phonons, as well as grain boundaries, surfaces, spin–orbit coupling and localisation beyond the cell.", "structures found by": "Three supercells of different shapes each had 69 Co and 138 Si sites. In each, 25 random Si atoms were replaced by Co. Each cell was shaken and relaxed on the learned potential PET-MAD, and PBEsol then relaxed its atoms and its cell. PBEsol relaxed it again with spin, both from there and from the unrelaxed sites, and the lower end was kept. The disorder is frozen in, and wasn't annealed. We didn't calculate whether the crystal would hold so much, or would hold it in this form, so a real film may instead have other defects, clusters or a second phase.", "our tests": "We compared about 680 of our results with about 3 defects for each 100 sites, in PBEsol, with the dilute limit by another method and program, which they needn't match exactly. In hosts with ample carriers, about 530 defects with no spin gave a median of 0.99 times that limit, with four fifths between 0.78 and 1.22 times, and all between 0.3 and 2.5. Another 70 weak scatterers, whose limit is under 5 µΩ·cm, gave 0.8 to 2.3 times, and 34 that were run with spin 0.2 to 1.9. In semimetals and other hosts with few carriers, 46 gave 0.1 to 3.3 times. That leaves out the cases that we call unresolved and ten whose guests lay in another place, and no larger amount was compared. The functionals share these errors, so their spread is no bound on them.", "lab check": "This method narrowly passed its lab check on crystals. r²SCAN (or PBEsol, for three with moments) was off by a factor of 1.32 on average, where our limit for passing is 1.35, against the measured residual resistivities of 21 crystals with 2 to 26% of vacancies or solutes. It gave 0.6 to 1.3 times the measured value, but 3.5 times for one nitride whose perfect crystal is unstable. It put in the right order all ten pairs that differ only in amount, and whose measured values differ by over 20%. None had interstitials or exchanged atoms, and none was of NiAl, TiN, Ru, Mo, Rh or Ir.", "doubts": ["Its moments began parallel, and its electrons' spins never flip. Unaligned moments or spin–orbit coupling could raise the value. r²SCAN tends to overestimate metals' moments."], "results": {"PBEsol": {"the residual resistivity, in µΩ·cm": 175, "the same from each cell alone, µΩ·cm": [187, 155, 183], "the same from η of 0.2 to 0.6 eV, µΩ·cm": 173, "the same for each spin alone, along the starting moments and against them, as a mean over the cells with spin, µΩ·cm": [270, 490], "the same for the perfect crystal, which should give zero, µΩ·cm": 0.4, "states at the Fermi level, per eV and atom": 0.61, "the perfect crystal's states there": 0.34, "mean and largest size of an atom's moment, μB": [0.18, 1.44], "each cell's net moment and the sum of its atoms' moments' sizes, μB": [[35.7, 37.2], [38.0, 39.9], [32.8, 34.4]]}, "r²SCAN": {"the residual resistivity, in µΩ·cm": 151, "the same from each cell alone, µΩ·cm": [139, 143, 169], "the same from η of 0.2 to 0.6 eV, µΩ·cm": 150, "the same for each spin alone, along the starting moments and against them, as a mean over the cells with spin, µΩ·cm": [200, 680], "the same for the perfect crystal, which should give zero, µΩ·cm": 0.3, "states at the Fermi level, per eV and atom": 0.41, "the perfect crystal's states there": 0.31, "mean and largest size of an atom's moment, μB": [0.33, 1.94], "each cell's net moment and the sum of its atoms' moments' sizes, μB": [[64.7, 69.7], [63.1, 68.8], [61.8, 66.9]]}, "LDA": {"the residual resistivity, in µΩ·cm": 177, "the same from each cell alone, µΩ·cm": [192, 155, 184], "the same from η of 0.2 to 0.6 eV, µΩ·cm": 175, "the same for each spin alone, along the starting moments and against them, as a mean over the cells with spin, µΩ·cm": [300, 420], "the same for the perfect crystal, which should give zero, µΩ·cm": 0.4, "states at the Fermi level, per eV and atom": 0.65, "the perfect crystal's states there": 0.34, "mean and largest size of an atom's moment, μB": [0.12, 1.21], "each cell's net moment and the sum of its atoms' moments' sizes, μB": [[21.6, 22.3], [27.1, 28.0], [22.3, 22.9]]}}, "the methods' range, as % of their mean": 16, "the resistivity over the number of defects for each 100 of all the sites, µΩ·cm": {"PBEsol": 14, "r²SCAN": 13, "LDA": 15}, "each element's rough share of the states at the Fermi level within the atoms' spheres, in PBEsol, %": {"Co": 93, "Si": 7}, "the relaxed cells, in PBEsol": {"density, g/cm³": 5.65, "the perfect crystal's density, g/cm³": 5.09, "swelling over the perfect crystal with as many sites, % by volume (unsure by 0.5 points or more)": -1.1, "the largest principal strain of any cell against the perfect crystal, at equal volumes, % (unsure by up to 2 points)": 0.3, "rms move of the atoms from their sites, Å": 0.03, "shortest and typical distance from an atom of the first element to the nearest of the second, Å": {"Co–Co": [2.23, 2.29], "Co–Si": [2.24, 2.28], "Si–Si": [2.6, 2.63]}}, "the first cell": {"vectors, Å": [[5.292, -7.944, 7.923], [-10.596, -7.955, -2.644], [7.95, -7.955, -10.585]], "atoms, Å": [["Si", 1.32, -14.58, -9.23], ["Si", 3.99, -11.95, -6.59], ["Si", 3.99, -11.91, -9.27], ["Si", 6.65, -9.27, -6.58], ["Si", 6.6, -9.31, -9.27], ["Si", -1.34, -14.58, -9.25], ["Si", 1.31, -17.22, -6.63], ["Si", 3.98, -14.59, -4.0], ["Si", 6.64, -11.91, -3.96], ["Si", 6.64, -11.94, -6.64], ["Si", -1.34, -17.25, -6.6], ["Si", 6.61, -14.56, -1.35], ["Si", 6.66, -14.57, -3.98], ["Si", 9.25, -11.89, -1.31], ["Si", 9.32, -11.98, -3.98], ["Si", 1.32, -17.23, -3.95], ["Si", 6.66, -17.2, -1.35], ["Si", 3.96, -6.61, -6.63], ["Si", 9.27, -14.59, -1.34], ["Si", 1.34, -19.85, -1.34], ["Si", 1.29, -19.9, -4.0], ["Si", 3.95, -17.23, -1.37], ["Si", 1.31, -9.28, -6.62], ["Si", -1.3, -14.55, -6.6], ["Si", 1.35, -11.94, -6.62], ["Si", 4.01, -9.27, -3.98], ["Si", 3.98, -9.29, -6.64], ["Si", -3.95, -14.61, -6.62], ["Si", -3.98, -14.58, -9.28], ["Si", -1.36, -11.9, -6.64], ["Si", 1.32, -14.53, -4.01], ["Si", 3.96, -11.93, -3.95], ["Si", 6.66, -9.31, -1.33], ["Si", -1.34, -14.61, -3.94], ["Si", 3.97, -14.58, 1.31], ["Si", 3.97, -14.53, -1.36], ["Si", 6.63, -11.89, 1.29], ["Si", -1.34, -17.2, -1.35], ["Si", 1.29, -14.61, -1.34], ["Si", 6.61, -14.58, 1.31], ["Si", -6.62, -11.92, -6.61], ["Si", 9.28, -11.95, 1.32], ["Si", -3.99, -9.3, -6.61], ["Si", -3.97, -11.93, -6.6], ["Si", -1.34, -9.3, -3.97], ["Si", -1.31, -9.28, -6.58], ["Si", 1.35, -6.62, -3.97], ["Si", -1.31, -11.93, -3.98], ["Si", 1.3, -9.27, -1.32], ["Si", 1.34, -9.3, -3.96], ["Si", 3.99, -6.64, -1.34], ["Si", 3.97, -6.63, -3.97], ["Si", -3.98, -11.94, -3.94], ["Si", 1.3, -11.91, 1.32], ["Si", 1.34, -11.91, -1.36], ["Si", 3.98, -9.27, 1.33], ["Si", 3.95, -9.29, -1.32], ["Si", -3.98, -14.58, -3.95], ["Si", -1.36, -11.97, -1.31], ["Si", 1.34, -14.56, 1.32], ["Si", 3.95, -11.92, 3.96], ["Si", 3.95, -11.92, 1.28], ["Si", 6.62, -9.28, 3.93], ["Si", -1.32, -14.6, 1.29], ["Si", 1.34, -4.0, -3.97], ["Si", -6.62, -9.29, -3.93], ["Si", -1.33, -17.23, 1.34], ["Si", -3.99, -6.61, -3.97], ["Si", -3.97, -9.26, -3.98], ["Si", -1.33, -6.63, -1.33], ["Si", -1.31, -6.61, -3.99], ["Si", 1.33, -3.96, -1.31], ["Si", -1.34, -9.27, 1.29], ["Si", -1.32, -9.26, -1.34], ["Si", 1.33, -6.6, 1.31], ["Si", 1.31, -6.63, -1.33], ["Si", -6.62, -11.93, -1.33], ["Si", -3.97, -9.29, -1.32], ["Si", 1.33, -9.27, 3.95], ["Si", 1.31, -9.27, 1.3], ["Si", 3.96, -6.62, 3.96], ["Si", 4.0, -6.63, 1.32], ["Si", -3.97, -11.95, 1.3], ["Si", -1.34, -14.59, 3.96], ["Si", -3.98, -4.01, -1.34], ["Si", 1.32, -11.93, 3.95], ["Si", 3.98, -9.26, 6.57], ["Si", -4.0, -14.58, 3.95], ["Si", -3.98, -14.58, 1.3], ["Si", -1.34, -11.92, 3.94], ["Si", -9.27, -9.28, -3.95], ["Si", -6.63, -6.63, -1.3], ["Si", -6.63, -9.25, -1.32], ["Si", 3.96, -14.59, -9.26], ["Si", -1.32, -3.98, -1.31], ["Si", -9.28, -9.28, -1.33], ["Si", -3.99, -9.27, 1.33], ["Si", 6.58, -14.59, -6.61], ["Si", -1.32, -6.62, 1.3], ["Si", 9.27, -11.9, -6.65], ["Si", 1.33, -17.25, -9.28], ["Si", 3.94, -19.88, -6.63], ["Si", 6.58, -17.23, -3.99], ["Si", -1.32, -9.28, 3.96], ["Si", 1.32, -6.63, 3.98], ["Si", -6.61, -11.94, 1.34], ["Si", 3.98, -17.22, -6.62], ["Si", 6.63, -19.87, -3.99], ["Si", 9.27, -17.22, -3.97], ["Si", 11.93, -14.56, -1.33], ["Si", 3.97, -19.84, -3.97], ["Si", -1.32, -14.58, -11.92], ["Si", 1.32, -11.93, -9.28], ["Co", -0.02, -15.91, -10.56], ["Co", 2.64, -13.26, -10.58], ["Co", 5.31, -10.62, -10.6], ["Co", 0.0, -18.57, -7.94], ["Co", 2.64, -15.93, -7.95], ["Co", 3.95, -14.55, -6.63], ["Co", 5.31, -13.24, -7.96], ["Co", 7.95, -10.56, -7.92], ["Co", -1.31, -17.25, -9.25], ["Co", 1.33, -14.55, -6.63], ["Co", 2.61, -18.56, -5.32], ["Co", 3.95, -17.24, -3.99], ["Co", 5.29, -15.91, -5.3], ["Co", 7.96, -13.26, -5.3], ["Co", 5.3, -18.54, -2.65], ["Co", 7.97, -15.9, -2.68], ["Co", 10.57, -13.25, -2.6], ["Co", -2.63, -13.24, -10.58], ["Co", -1.31, -11.91, -9.26], ["Co", -2.63, -15.91, -7.93], ["Co", 1.33, -11.95, -3.96], ["Co", -0.01, -13.23, -7.94], ["Co", 2.67, -10.61, -7.95], ["Co", 5.3, -7.97, -7.94], ["Co", 0.02, -15.89, -5.3], ["Co", 4.02, -11.92, -1.33], ["Co", 2.64, -13.22, -5.27], ["Co", 5.32, -10.61, -5.29], ["Co", 6.65, -9.29, -3.97], ["Co", 0.0, -18.55, -2.64], ["Co", 1.32, -17.21, -1.34], ["Co", 2.63, -15.88, -2.67], ["Co", 5.31, -13.26, -2.68], ["Co", 6.58, -11.9, -1.34], ["Co", 7.96, -10.62, -2.66], ["Co", -1.32, -17.22, -3.98], ["Co", 5.29, -15.91, -0.04], ["Co", 7.91, -13.24, -0.03], ["Co", -5.28, -13.26, -7.93], ["Co", -2.66, -10.58, -7.93], ["Co", -2.65, -13.26, -5.28], ["Co", 0.02, -10.63, -5.29], ["Co", 2.66, -7.96, -5.31], ["Co", -2.65, -15.92, -2.68], ["Co", -1.36, -14.58, -1.33], ["Co", -0.01, -13.25, -2.64], ["Co", 2.66, -10.6, -2.65], ["Co", -3.97, -14.57, -1.33], ["Co", 5.33, -7.98, -2.65], ["Co", 0.0, -15.92, -0.01], ["Co", 2.64, -13.23, -0.04], ["Co", 5.3, -10.56, 0.02], ["Co", 6.61, -9.24, 1.3], ["Co", 5.3, -13.23, 2.61], ["Co", 7.95, -10.59, 2.62], ["Co", -5.31, -10.62, -5.26], ["Co", -2.65, -7.95, -5.29], ["Co", -5.32, -13.25, -2.66], ["Co", -3.97, -11.97, -1.31], ["Co", -2.66, -10.62, -2.63], ["Co", 0.0, -7.95, -2.67], ["Co", 2.68, -5.29, -2.62], ["Co", -6.63, -11.94, -3.94], ["Co", -2.64, -13.26, 0.04], ["Co", -1.35, -11.93, 1.31], ["Co", -0.03, -10.62, -0.02], ["Co", 2.65, -7.95, 0.0], ["Co", -2.66, -15.92, 2.64], ["Co", -0.03, -13.24, 2.62], ["Co", 2.65, -10.59, 2.64], ["Co", 3.99, -9.27, 3.95], ["Co", 5.28, -7.95, 2.66], ["Co", 5.3, -10.59, 5.26], ["Co", -7.95, -10.61, -2.62], ["Co", -5.29, -7.94, -2.62], ["Co", -3.98, -6.62, -1.32], ["Co", 6.66, -11.92, -9.25], ["Co", -2.66, -5.31, -2.64], ["Co", -5.29, -10.62, -0.02], ["Co", -2.67, -7.94, -0.01], ["Co", 0.0, -5.3, -0.02], ["Co", 1.29, -3.97, 1.32], ["Co", -5.3, -13.26, 2.63], ["Co", -2.66, -10.6, 2.62], ["Co", 9.32, -14.59, -4.0], ["Co", -0.01, -7.94, 2.64], ["Co", 1.31, -19.9, -6.61], ["Co", 2.64, -5.28, 2.62], ["Co", -2.66, -13.24, 5.28], ["Co", 3.99, -9.29, -9.27], ["Co", 0.0, -10.59, 5.28], ["Co", 2.67, -7.97, 5.25], ["Co", 11.88, -14.55, -3.98], ["Co", 13.21, -15.89, -2.68]]}, "run_times": ["relaxations with the learned potential PET-MAD, and not DFT, 4 runs (207 atoms): 38 to 48 s each on 4 vCPUs (AMD EPYC).", "PBEsol test for moments, in VASP, 4 runs (207 atoms): 2,095 to 3,953 s each on 32 vCPUs (AMD EPYC).", "PBEsol relaxation, in VASP, 12 runs (207 atoms): 724 to 22,556 s each on 32 vCPUs (AMD EPYC, Intel Xeon).", "r²SCAN single point with optical matrix elements, in VASP, 6 runs (207 atoms): 1,661 to 15,312 s each on 32 vCPUs (AMD EPYC, Intel Xeon).", "PBEsol single point with optical matrix elements, in VASP, 6 runs (207 atoms): 1,045 to 12,047 s each on 32 vCPUs (AMD EPYC, Intel Xeon).", "LDA single point with optical matrix elements, in VASP, 6 runs (207 atoms): 1,240 to 7,980 s each on 32 vCPUs (AMD EPYC, Intel Xeon)."]}